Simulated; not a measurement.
{"formula": "InGa3P4", "space_group": "P-43m", "property": "point defect", "of": {"defect": "Si on Ga's site"}, "method": {"name": "r²SCAN supercell at one k-point, searched from several starting structures in PBEsol, corrected for its size, and set against HSE06's band edges", "program": "VASP 6.6.1, with our DFT code for the band edges and the permittivity, and pydefect 0.10.1 for the correction", "known_error": "Twenty donors' levels were 0.15 eV from measured ones on average, but the seven deeper than 0.1 eV were 0.4 off and the worst 1.4; formation energies were 0.5 eV off for Schottky and Frenkel pairs, nearly all in halides, and a like calculation of neutral oxygen vacancies was 0.8 eV off."}, "notes": ["Charges from +1 to −1 were calculated, in a supercell of 48 atoms whose images lie 9.6 Å apart. There, at one mean-value k-point, away from Γ, VASP relaxed eight defect structures with PBEsol, and then, with r²SCAN, the best at each charge that the defect held. A relaxation stops, often at its first step in the second functional, once it is predicted to gain under 4 meV more in the first or 8 meV in the second, and that gain is counted. One that runs out of steps may have up to 50 meV left. The size correction (after Kumagai and Oba) uses a static permittivity of 11.9.", "A DX centre isn't ruled out, since the search has missed that deep state of charge −1 in other such donors. Only the nearest neighbours are listed, so longer bonds may be left out.", "The remaining notes are on the crystal's structure and ground state.", "The gap in r²SCAN is typically 20 to 30% too narrow, by our tests."], "structure": {"cell": {"a": 5.566}, "sites": [["In", "1a", 0, 0, 0], ["Ga", "3c", 0, 0.5, 0.5], ["P", "4e", 0.2602, 0.2602, 0.2602]], "relaxed_in": "r²SCAN", "starting_structure": "an ordered model of a disordered alloy, made by putting other elements into a structure from the Materials Project or the Crystallography Open Database and relaxing it with the learned potential PET-OMat"}, "values": {"host_band_gap_eV": 2.04, "stable_charges": [1, 0], "transition_levels": [{"charges": "+1/0", "above_valence_band_eV": 2.03, "below_conduction_band_eV": 0.02, "kind": "shallow donor"}], "formation_energy_with_fermi_level_at_valence_band_top_eV": {"+1": -0.78, "0": 1.24, "-1": 3.7}, "formation_energy_with_fermi_level_in_mid_gap_eV": 0.24, "growth_for_these_energies": {"favours_the_defect": "most", "chemical_potentials_from_elements_at_0_K_eV": {"Si": 0.0, "Ga": -0.69}, "in_equilibrium_with": ["the phases into which the crystal would decompose, in its place", "solid InP from the Materials Project", "solid SiP from the Materials Project"]}}, "ground_state": {"method": "r²SCAN", "program": "our DFT code", "energy_above_hull_meV_per_atom": 25, "magnetic_order": "none"}, "repeats": [{"of": "the study of a defect", "report": ["With r²SCAN, our DFT code recomputed the charge states that are stable or nearly so, on VASP's structures, with its own PAW files and elemental energies. The conditions of growth, the permittivity and HSE06's shift of the band edges weren't recomputed. Our DFT code's orbitals weren't examined, so VASP's runs decide which states count, and which of them move with a band edge. VASP's values are in brackets. Counting from the valence-band top, it has (+1/0) shallow, about 0.017 eV from the conduction-band bottom by a hydrogen-like model (shallow, about 0.017 eV from the conduction-band bottom by a hydrogen-like model). The defect's formation energy in mid-gap is 0.25 eV (0.24 eV). A shallow level comes from our DFT code's own mass, but the search for a deeper state wasn't repeated.", "VASP finds no acceptor level, and the states that our DFT code repeated give none. A shallow level is a hydrogen-like estimate from our DFT code's own mass, and the search for a deeper state wasn't repeated."], "run_times": {"this_calculation": ["Our DFT code, r²SCAN single point, 2 runs (48 atoms, 1 k-point): 13 s and 16 s (charged cell) on 4 vCPUs (AMD EPYC).", "pydefect, finite-size charge corrections: 2 s on 4 vCPUs (Intel Xeon).", "Our DFT code, r²SCAN single point with band energies (8 atoms, 108 k-points, bands at 26 k-points): 8 s on 4 vCPUs (AMD EPYC).", "Together these used 2.6 vCPU-minutes."]}}], "notes_on_the_results": {"notes": ["Aligned by the mean electrostatic potential, HSE06's valence-band top lies 0.25 eV below r²SCAN's, and its conduction-band bottom 0.20 eV above r²SCAN's, whose gap is 1.59 eV with the supercell's settings. Unless it is said below, a deep level stays put while those edges move, so its depth changes by that edge's shift.", "The level (+1/0) is shallow: no deeper state of its electron was found by a search that began in PBEsol, and a hydrogen-like model with a calculated band mass of 0.18 free-electron masses binds it by roughly 0.017 eV. No negative state was found to be stable in the gap (though the crossing (+1/−1) lies only 0.20 eV inside the conduction band).", "At a charge of +1, it has 4 P at 2.29 Å, where Ga had 4 P at 2.38 Å.", "At a charge of −1 it or the atoms near it can rearrange, but the best such structure that was found misses being stable by 0.41 eV where it comes nearest: it has 3 P at 2.28 to 2.34 Å, where Ga had 4 P at 2.38 Å, and lies 1.2 Å off the site.", "These energies put the crystal 25 meV per atom above its competing phases of other formulas, which is within the functional's error, so it is taken as level with them, which narrows the chemical potentials' range or fixes them.", "With the Fermi level less than 0.78 eV above the valence-band top its energy is below zero, so it would form until it had pushed the Fermi level back."]}, "run_times": {"this_property": ["Our DFT code, r²SCAN single point (8 atoms, 54 k-points): 6 s on 4 vCPUs (AMD EPYC).", "Our DFT code, HSE06 single point with band energies (8 atoms, 54 k-points, bands at 1 k-point): 13 s on 16 vCPUs (AMD EPYC).", "Our DFT code, r²SCAN single point with band energies (8 atoms, 108 k-points, bands at 4 k-points): 6 s on 4 vCPUs (AMD EPYC).", "Our DFT code, r²SCAN DFPT Γ-point phonons, permittivity and Born charges with their ground state (8 atoms, 5×5×5 k-mesh, 7×7×7 k-mesh for the density and further k-points of its own for the field's response): 20 s on 16 vCPUs (AMD EPYC).", "pydefect, finite-size charge corrections, 7 runs: 2 to 4 s each on 4 vCPUs, summing to 16 s.", "Its runs, timed or not, include those on the perfect crystal, and any on an element, but not those behind its hull of competing phases."]}}